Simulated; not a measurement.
{"formula": "Ba5In4Te4S7", "space_group": "Imm2", "property": "orbital make-up of the electronic states", "method": {"name": "r²SCAN+rVV10, with Löwdin's projections of the states", "program": "our DFT code", "known_error": "In our tests on 61 crystals, our DFT code and VASP agreed within 0.05 eV on a centre and 1 point on a share nine times in ten, but another choice of orbitals often changes a share by 10 to 60% of itself, and typically moves a centre by 0.1 eV, or by 0.3 for an early metal's d and 0.7 for a metal's p."}, "notes": ["Our DFT code projects the states on free atoms' orbitals, made orthogonal by Löwdin's method, and our own script averages over energy, so counts and shares are approximate.", "A shell's centre is the mean energy of the middle 80% of its filled states, over all its element's atoms, and its marks are the means around their 10% and 90% points. Its count includes its share of the bonds, so a formally empty shell has one too.", "Energies are from the valence-band top, and states are counted down to −17 eV. A shell may have gaps between its marks, so its centre is a mean and needn't be a level. Weight in a distant band can pull a mark far out, and the centre too.", "The shares of the highest filled and the lowest empty state are means over any states that are degenerate with them. Those within 0.3 eV can differ, since a flatter band nearby can outweigh that state.", "The rest of the states lies in shells that aren't named, such as most elements' outer s, or in no orbital, as between the atoms. Most metals' empty p shells aren't projected on, so their neighbours' counts and shares take in part of that weight.", "The empty d shell of Ba is projected on for the shares, and not for the counts.", "The d shell of Ba is wide enough to take in part of the neighbours' states, so its weight in the filled states can be too high.", "These states are calculated without spin–orbit coupling, which would split Ba 5p, In 5p and Te 5p.", "The remaining notes are on the crystal's structure and ground state.", "The gap in r²SCAN+rVV10 is typically 20 to 30% too narrow, by our tests."], "structure": {"cell": {"a": 4.392, "b": 39.106, "c": 7.358}, "sites": [["Ba", "2a", 0, 0, 0], ["Ba", "4d", 0, 0.1134, 0.1514], ["Ba", "4d", 0, 0.1846, 0.6509], ["In", "4d", 0, 0.3021, 0.6305], ["In", "4d", 0, 0.4458, 0.0096], ["Te", "4d", 0, 0.0892, 0.6533], ["Te", "4d", 0, 0.2407, 0.0639], ["S", "2b", 0, 0.5, 0.1831], ["S", "4d", 0, 0.3419, 0.8842], ["S", "4d", 0, 0.3474, 0.3982], ["S", "4d", 0, 0.4477, 0.6747]], "relaxed_in": "r²SCAN+rVV10", "starting_structure": "a measured one from the Crystallography Open Database"}, "values": {"filled_shells": {"Ba 5p": {"electrons_per_atom": 6.0, "centre_eV": -12.57, "lower_mark_eV": -13.1, "upper_mark_eV": -11.4}, "In 5s": {"electrons_per_atom": 1.0, "centre_eV": -6.17, "lower_mark_eV": -12.0, "upper_mark_eV": -4.2}, "In 5p": {"electrons_per_atom": 1.7, "centre_eV": null, "lower_mark_eV": null, "upper_mark_eV": -1.6}, "Te 5s": {"electrons_per_atom": 1.7, "centre_eV": -10.38, "lower_mark_eV": -11.3, "upper_mark_eV": -7.6}, "Te 5p": {"electrons_per_atom": 4.7, "centre_eV": -1.74, "lower_mark_eV": -4.2, "upper_mark_eV": -0.6}, "S 3p": {"electrons_per_atom": 5.1, "centre_eV": -1.98, "lower_mark_eV": -3.9, "upper_mark_eV": -1.0}}, "shares_within_0.3_eV_of_the_valence_band_top_percent": {"Te 5p": 74, "S 3p": 20, "Ba 5d": 2, "In 5p": 1, "In 5s": 1, "the rest": 2}, "shares_within_0.3_eV_of_the_conduction_band_bottom_percent": {"In 5s": 33, "Te 5p": 20, "Te 5s": 11, "Ba 5d": 10, "In 5p": 10, "S 3p": 6, "the rest": 10}, "shares_of_the_highest_filled_state_percent": {"Te 5p": 73, "S 3p": 21, "Ba 5d": 2, "In 5s": 1, "In 5p": 1, "the rest": 2}, "shares_of_the_lowest_empty_state_percent": {"In 5s": 34, "Te 5p": 19, "Te 5s": 14, "Ba 5d": 8, "In 5p": 7, "S 3p": 5, "the rest": 12}}, "ground_state": {"method": "r²SCAN+rVV10", "program": "our DFT code", "energy_above_hull_meV_per_atom": 1, "magnetic_order": "none"}, "notes_on_the_results": {"notes": ["Part of In 5p lies far down, among the s bands, which pull its lower mark down to −12.1 eV, and can pull its centre too, which comes out at −5.00 eV, so neither is given as a value.", "The highest energy at which Ba 5p holds most of the states is −12.24 eV, with no empty range between that and the next filled states."]}, "run_times": {"this_property": ["Our DFT code, r²SCAN+rVV10 single point with density of states, 2 runs (20 atoms, 6×6×6 k-mesh, 13×13×13 k-mesh for the density of states): 5.0 to 12 min each on 16 vCPUs.", "Of these, the runs added for the analysis of the shells used 80 vCPU-minutes.", "Of these, the runs added for the analysis of the band edges used 3.2 vCPU-hours."]}}